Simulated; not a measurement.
{"formula": "MnPuF6", "space_group": "Fm-3m", "property": "magnetic ordering temperature, exchange couplings and magnons", "method": {"name": "r²SCAN+U (U = 1.7 eV on Mn and 1 eV on Pu) fit to collinear orders' energies, with a classical Monte Carlo", "program": "The DFT code and UppASD 6.0.2", "known_error": "On oxides and fluorides with a U it was mostly too low, and came within a quarter of the measured ordering temperature for 7 of 9 in our first test but only 1 of 11 in a second, where it gave 0.1 to 2 times the measured one, and it was far too high for a ferromagnetic iodide."}, "notes": ["The couplings are from the energies of collinear orders, with the relaxed crystal held. 13 runs were made, in cells of up to 32 atoms. The k-meshes have 16 to 64 points. The order's distortion, which is averaged out of the structure, is left out of these runs too. It lowers the calculated order, so the model can understate that order's stability and its ordering temperature.", "The Curie–Weiss temperature is much rougher than an ordering temperature, and can have the wrong sign where couplings compete.", "With a U the couplings and magnons may still be too strong. Classical spins order too low, which can hide that in the temperature.", "The remaining notes are on the crystal's structure and ground state.", "An order of f orbitals can distort a crystal far more here than it really does.", "In our tests on five chlorides and bromides, the gap in r²SCAN with a U was up to 1.5 eV too narrow. We have tested no fluoride, whose gap may be several eV too narrow.", "r²SCAN+U can choose the wrong magnetic order, or give one to a crystal that really has none."], "caution": "Some of these results are doubtful; see the notes after them.", "structure": {"cell": {"a": 8.512}, "sites": [["Mn", "4a", 0, 0, 0], ["Pu", "4b", 0.5, 0.5, 0.5], ["F", "24e", 0.2449, 0, 0]], "relaxed_in": "r²SCAN+U (U = 1.7 eV on Mn and 1 eV on Pu)", "starting_structure": "a calculated one from the Alexandria database"}, "values": {"curie_temperature_K": null}, "ground_state": {"method": "r²SCAN+U", "program": "dft", "energy_above_hull_meV_per_atom": 47, "magnetic_order": "ferromagnetic"}, "notes_on_the_results": {"notes": ["Because of the f moments of Pu, none of the figures below is given as a value.", "They are fitted to E = −Σ J e·e over pairs of unit vectors, so a positive J favours parallel spins. There are 6 couplings, out to 8.5 Å, which take in those of longer bonds. Of the couplings, 3 are too small to tell from none, and taken as none. The fit misses the energies by 0.51 meV per spin, where those energies span 52 meV per spin. The spins are Mn 5.0 and Pu 4.0 μB, by the orders' net moments. Spin–orbit coupling is left out, and the functional describes the f moments of Pu badly, so what follows may be far from the truth.", "The chief couplings in meV, each with the first atom's number of such neighbours: Mn–Pu +8.6 (6 at 4.26 Å); Pu–Pu −0.42 (12 at 6.02 Å); Mn–Mn +0.8 (6 at 8.51 Å).", "All of one atom's couplings add up to: Mn +56.5, Pu +46.7 meV.", "In the model this order is stable against every small turn, so no spiral, canting or other order lies lower.", "In a classical Monte Carlo (UppASD) it orders at 148 K, against 201 K in mean field. The Curie–Weiss temperature is +199 K for these classical spins.", "Magnons, by UppASD's linear spin-wave theory without anisotropy: their band is 47 meV wide, and the stiffness D of ħω = Dq² is 75 meV Å². That is an exchange stiffness A of 1.8 pJ/m.", "With the same couplings, quantum spins that all had one S would have mean-field and Curie–Weiss temperatures (S + 1)/S times as large as these classical ones. But the model's moments differ in size, and if the real spins do too, no such factor holds.", "The remaining notes are on the crystal's structure and ground state.", "The ground state's moments on plutonium are the spins alone, without the orbital moments that spin–orbit coupling brings. The real moments on plutonium, and their order, may be quite different, or they may vanish.", "An order of the f orbitals strains the crystal by up to 2.6% and shifts atoms by up to 0.03 Å, which is averaged out in the structure that is given."]}, "run_times": {"this_property": ["r²SCAN+U single point, 12 runs (spin-polarised): from 23 s (8 atoms, 4×4×4 k-mesh) to 3.0 min (32 atoms, 16 k-points) on 4 vCPUs (Intel Xeon), summing to 20 min.", "r²SCAN+U single point (32 atoms, 16 k-points, spin-polarised): 1.8 min on 16 vCPUs (Intel Xeon).", "UppASD, classical Heisenberg Monte Carlo temperature scan with the model's ground state and spin waves (2 spins and 15 couplings per cell, supercells of some thousands of spins): 16 s on 16 vCPUs (Intel Xeon).", "Together these used 1.9 vCPU-hours."]}}